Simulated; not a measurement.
{"formula": "C15H12Br2N2O3", "space_group": "Cc", "property": "point defect", "of": {"defect": "C vacancy", "site_is_one_of": [["C", "4a", 0, 0.0243, 0], ["C", "4a", 0.0058, 0.1066, 0.0832], ["C", "4a", 0.0199, 0.2746, 0.2472], ["C", "4a", 0.1499, 0.3526, 0.8026], ["C", "4a", 0.159, 0.2643, 0.7308], ["C", "4a", 0.1933, 0.3483, 0.928], ["C", "4a", 0.2112, 0.1715, 0.7798], ["C", "4a", 0.2455, 0.2587, 0.981], ["C", "4a", 0.2547, 0.1694, 0.9079], ["C", "4a", 0.3034, 0.0744, 0.9658], ["C", "4a", 0.3543, 0.1817, 0.3686], ["C", "4a", 0.3984, 0.3662, 0.3418], ["C", "4a", 0.4019, 0.2815, 0.4232], ["C", "4a", 0.4452, 0.4626, 0.3792], ["C", "4a", 0.4552, 0.297, 0.5466]]}, "method": {"name": "r²SCAN+rVV10 supercell at one k-point, searched from several starting structures in PBEsol, corrected for its size, and set against HSE06's band edges", "program": "VASP 6.6.1, with our DFT code for the band edges and the permittivity, and pydefect 0.10.1 for the correction"}, "notes": ["Only the nearest neighbours are listed, so longer bonds may be left out.", "The remaining notes are on the crystal's structure and ground state.", "In a crystal of molecules, the gap in r²SCAN+rVV10 was typically 35 to 45% narrower than by G₀W₀ in our tests."], "caution": "Some of these results are doubtful; see the notes after them.", "values": {"stable_charges": null, "transition_levels": null, "formation_energy_with_fermi_level_at_valence_band_top_eV": null, "formation_energy_with_fermi_level_in_mid_gap_eV": null}, "structure": {"cell": {"a": 10.434, "b": 12.882, "c": 10.793, "beta": 94.83}, "sites": [["C", "4a", 0, 0.0243, 0], ["C", "4a", 0.0058, 0.1066, 0.0832], ["C", "4a", 0.0199, 0.2746, 0.2472], ["C", "4a", 0.1499, 0.3526, 0.8026], ["C", "4a", 0.159, 0.2643, 0.7308], ["C", "4a", 0.1933, 0.3483, 0.928], ["C", "4a", 0.2112, 0.1715, 0.7798], ["C", "4a", 0.2455, 0.2587, 0.981], ["C", "4a", 0.2547, 0.1694, 0.9079], ["C", "4a", 0.3034, 0.0744, 0.9658], ["C", "4a", 0.3543, 0.1817, 0.3686], ["C", "4a", 0.3984, 0.3662, 0.3418], ["C", "4a", 0.4019, 0.2815, 0.4232], ["C", "4a", 0.4452, 0.4626, 0.3792], ["C", "4a", 0.4552, 0.297, 0.5466], ["H", "4a", 0.0137, 0.3508, 0.2901], ["H", "4a", 0.0397, 0.0499, 0.531], ["H", "4a", 0.0529, 0.0959, 0.1754], ["H", "4a", 0.1205, 0.2526, 0.2431], ["H", "4a", 0.1064, 0.4226, 0.7625], ["H", "4a", 0.2531, 0.0299, 0.7626], ["H", "4a", 0.2774, 0.2542, 0.079], ["H", "4a", 0.3309, 0.0746, 0.0657], ["H", "4a", 0.3582, 0.3538, 0.2472], ["H", "4a", 0.3728, 0.1059, 0.5396], ["H", "4a", 0.4383, 0.4732, 0.8143], ["H", "4a", 0.4701, 0.2827, 0.8007], ["O", "4a", 0.2174, 0.0884, 0.7067], ["O", "4a", 0.3208, 0.1724, 0.2569], ["O", "4a", 0.4569, 0.2148, 0.6253], ["N", "4a", 0.3088, 0.0072, 0.397], ["N", "4a", 0.349, 0.0981, 0.4467], ["Br", "4a", 0.0904, 0.2657, 0.5631], ["Br", "4a", 0.1716, 0.4679, 0.027]], "relaxed_in": "r²SCAN+rVV10", "starting_structure": "a measured one from the Crystallography Open Database"}, "ground_state": {"method": "r²SCAN+rVV10", "program": "our DFT code", "energy_above_hull_meV_per_atom": 325, "magnetic_order": "none"}, "notes_on_the_results": {"notes": ["Charges from +2 to −2 were calculated, in a supercell of 136 atoms whose images lie 10.4 Å apart. There, at one mean-value k-point, away from Γ, VASP relaxed 21 defect structures with PBEsol, and then, with r²SCAN+rVV10, the best at each charge that the defect held. A relaxation stops, often at its first step in the second functional, once it is predicted to gain under 4 meV more in the first or 8 meV in the second, and that gain is counted. One that runs out of steps may have up to 50 meV left. The size correction (after Kumagai and Oba) uses a static permittivity of 3.3 to 4.9 by axis. Of the 15 sites that C has, only three were calculated.", "The band edges are HSE06's, by our DFT code, 3.2 eV apart. Aligned by the mean electrostatic potential, HSE06's valence-band top lies 0.37 eV below r²SCAN+rVV10's, and its conduction-band bottom 0.36 eV above r²SCAN+rVV10's, whose gap is 2.45 eV with the supercell's settings. Unless it is said below, a deep level stays put while those edges move, so its depth changes by that edge's shift.", "The defect's levels aren't settled, since at a charge of +2 a run didn't finish or didn't settle.", "The study goes on without counting those runs of the defect, so none of the numbers below is settled. The perfect crystal itself may gain by the distortion that one of the defect's states sets off. As the Fermi level rises through the gap, the defect's charge goes from 0 to −1. (0/−1) lies 2.64 eV above the valence-band top and 0.55 eV below the conduction-band bottom. But one of the defect's orbitals is on the border between those that move with their band edge and those that don't, which leaves its donor level (between 2.70 and 3.18 eV below the conduction-band bottom) unsettled.", "At a charge of 0, one H atom nearby moves 2.6 Å, into the empty site, and then has 1 C at 1.09 Å, and 3 atoms have between them formed 1 C–C bond of 1.55 Å and 1 Br–C bond of 1.96 Å. At a charge of −1, with one unpaired electron and 68% of the atoms' spin on two C and one O, one H atom nearby moves 2.1 Å, into the empty site, and then has 1 C at 1.08 Å, and two C have formed a bond of 1.46 Å.", "Formation energy, not settled: 0.61 eV with the Fermi level in mid-gap (0.61 eV at the valence-band top and 0.06 eV at the conduction-band bottom), with a chemical potential, counted from the element at 0 K, of 0.00 eV for C, in equilibrium with elemental C, solid CO₂ from the Materials Project, solid H₂O from the Materials Project and solid NH₄Br from the Materials Project. By these energies the crystal can't form from Br₂, H₂, N₂ and O₂ at 1000 K and 1 bar (−1.08 eV for Br, −0.71 eV for H, −1.03 eV for N and −1.10 eV for O), so, of the growths that its competing phases allow, the one that needs the least of those gases is taken, whether or not it is the best. These energies put the crystal 325 meV per atom above its competing phases of other formulas, so it is taken as level with them, which narrows the chemical potentials' range or fixes them.", "At a charge of −1 the defect can capture a hole from the valence-band top, which frees 2.64 eV. Its luminescence isn't settled, since its levels aren't, so these numbers are only for information. The atoms then move, by 12.3 amu^½ Å in mass-weighted distance, and give 1.23 eV to phonons, so the emission peaks at 1.40 eV. Of that relaxation, 0.09 eV is the correction for the cell's size, mostly for the ions' polarisation beyond it. The motion and its forces are only those within the cell. By the forces that set off that motion, the phonons' mean energy is 58 meV, and so the Huang–Rhys factor is 21. That makes the band 0.63 eV wide at half its height in the cold, and 0.70 eV at 300 K. The two states' parabolas cross 0.40 eV up, which is the classical barrier to capture without light. Any error in HSE06's gap passes into these energies.", "At a charge of +2 at least one starting structure didn't settle, or rearranged the whole cell, and is left out. It didn't settle on every site, so a lower one may have been missed.", "These further numbers aren't settled. A state at a charge of +1 isn't counted, since a carrier is too loosely held for this method to be trusted on its energy. If it is counted, then by r²SCAN+rVV10's own states, at +2, +1, 0, −1 and −2, (+1/0) lies 0.11 eV above the valence-band top. A carrier in a wide orbital is counted from its band edge there, and moves with it from r²SCAN to HSE06. The energy of so spread a hole depends on the cell. At its one k-point, the perfect crystal's highest filled level lies 0.04 eV below the valence-band top.", "The remaining notes are on the crystal's structure and ground state.", "Its volume ends 6% smaller than in the measured structure from which it began. The calculation leaves out thermal and zero-point expansion."], "on_the_method": {"known_error": "This sort of defect wasn't checked systematically, but donors' levels deeper than 0.1 eV were 0.4 eV from measured ones on average, and anion vacancies' 0.6 eV; formation energies were 0.5 eV off for Schottky and Frenkel pairs, nearly all in halides, and a like calculation of neutral oxygen vacancies was 0.8 eV off."}}, "run_times": {"this_property": ["Our DFT code, r²SCAN single point, 2 runs (68 atoms): 25 s (18 k-points) and 53 s (63 k-points) on 16 vCPUs (Intel Xeon).", "Our DFT code, r²SCAN single point with band energies, 3 runs (68 atoms): from 22 s (18 k-points, bands at 12 k-points) to 48 s (18 k-points, bands at 52 k-points) on 16 vCPUs (Intel Xeon), summing to 98 s.", "Our DFT code, HSE06 single point with band energies (68 atoms, 18 k-points, bands at 1 k-point): 4.3 min on 32 vCPUs (Intel Xeon).", "Our DFT code, r²SCAN DFPT Γ-point phonons, permittivity and Born charges with their ground state (68 atoms, 30 k-points, further k-points of its own for the field's response): 17 min on 16 vCPUs (Intel Xeon).", "pydefect, finite-size charge corrections, 21 runs: 2 to 4 s each on 4 vCPUs, summing to 55 s.", "Its runs, timed or not, include those on the perfect crystal, and any on an element, but not those behind its hull of competing phases."]}}